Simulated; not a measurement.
{"formula": "Ba4La3F17", "space_group": "P1", "property": "point defect", "of": {"defect": "interstitial La"}, "method": {"name": "HSE06 supercell at one k-point, with the atoms held where r²SCAN left them after a search in PBEsol, and corrected for its size", "program": "VASP 6.6.1, with our DFT code for the band gap and the permittivities, and pydefect 0.10.1 for the correction"}, "notes": ["Charges from +3 to −3 were calculated, in a supercell of 48 atoms whose images lie 9.6 Å apart. There, at one mean-value k-point, away from Γ, VASP relaxed 18 defect structures with PBEsol, and then, with r²SCAN, the best at each charge that the defect held. A relaxation stops, often at its first step in the second functional, once it is predicted to gain under 4 meV more in the first or 8 meV in the second, and that gain is counted. One that runs out of steps may have up to 50 meV left. The size correction (after Kumagai and Oba) uses a static permittivity of 13.8 to 17.8 by axis.", "Each charge's spin was chosen at a k-point that splits degenerate levels, and in PBEsol unless another came close there, so a higher one may be the true one. Only its likeliest places were calculated, so a lower one may have been missed. Only the nearest neighbours are listed, so longer bonds may be left out.", "The remaining notes are on the crystal's structure and ground state.", "The gap of a halide in r²SCAN is typically 25 to 35% too narrow, by our tests."], "caution": "Some of these results are doubtful; see the notes after them.", "structure": {"cell": {"a": 9.575, "b": 9.58, "c": 9.618, "alpha": 73.19, "beta": 72.69, "gamma": 72.92}, "sites": [["Ba", "1a", 0, 0, 0], ["Ba", "1a", 0.0385, 0.6337, 0.7905], ["Ba", "1a", 0.4296, 0.8388, 0.6953], ["Ba", "1a", 0.4717, 0.473, 0.4725], ["Ba", "1a", 0.6248, 0.7884, 0.0478], ["Ba", "1a", 0.6755, 0.4254, 0.8497], ["Ba", "1a", 0.7802, 0.0441, 0.6344], ["Ba", "1a", 0.8422, 0.6804, 0.425], ["La", "1a", 0.1157, 0.2763, 0.5822], ["La", "1a", 0.1969, 0.8938, 0.3498], ["La", "1a", 0.2624, 0.5638, 0.1227], ["La", "1a", 0.3387, 0.2129, 0.9074], ["La", "1a", 0.5791, 0.1249, 0.2713], ["La", "1a", 0.9097, 0.3534, 0.1942], ["F", "1a", 0.0092, 0.5758, 0.116], ["F", "1a", 0.0648, 0.2899, 0.9604], ["F", "1a", 0.0849, 0.7787, 0.2252], ["F", "1a", 0.1178, 0.0472, 0.5296], ["F", "1a", 0.1815, 0.4914, 0.3946], ["F", "1a", 0.1888, 0.762, 0.9057], ["F", "1a", 0.2053, 0.3045, 0.1642], ["F", "1a", 0.2261, 0.0891, 0.7778], ["F", "1a", 0.2441, 0.3903, 0.6911], ["F", "1a", 0.2735, 0.992, 0.0828], ["F", "1a", 0.2805, 0.7198, 0.5664], ["F", "1a", 0.3502, 0.4618, 0.9009], ["F", "1a", 0.3792, 0.6889, 0.2481], ["F", "1a", 0.3842, 0.199, 0.4781], ["F", "1a", 0.4348, 0.9413, 0.3254], ["F", "1a", 0.4749, 0.6575, 0.9536], ["F", "1a", 0.4844, 0.3915, 0.19], ["F", "1a", 0.518, -0.0018, 0.8255], ["F", "1a", 0.541, 0.149, 0.03], ["F", "1a", 0.5613, 0.2816, 0.7122], ["F", "1a", 0.5984, 0.5975, 0.5995], ["F", "1a", 0.6526, 0.9442, 0.4826], ["F", "1a", 0.6977, 0.2483, 0.3842], ["F", "1a", 0.7101, 0.566, 0.2821], ["F", "1a", 0.7242, 0.748, 0.7438], ["F", "1a", 0.7579, 0.9072, 0.1907], ["F", "1a", 0.7814, 0.2275, 0.0888], ["F", "1a", 0.8076, 0.5287, 0.9924], ["F", "1a", 0.8703, 0.8792, 0.8751], ["F", "1a", 0.8996, 0.1917, 0.7596], ["F", "1a", 0.9351, 0.4864, 0.6631], ["F", "1a", 0.9318, 0.3595, 0.4335], ["F", "1a", 0.9867, 0.0822, 0.2741], ["F", "1a", 0.9857, 0.8138, 0.5294]], "relaxed_in": "r²SCAN", "starting_structure": "a guess, made by putting other elements into another crystal's structure, and relaxing or resizing it with learned potentials"}, "values": {"host_band_gap_eV": 8.28, "stable_charges": null, "transition_levels": [{"charges": "+3/+2", "above_valence_band_eV": 6.18, "below_conduction_band_eV": 2.09}, {"charges": "+2/+1", "above_valence_band_eV": null, "below_conduction_band_eV": null}, {"charges": "+1/0", "above_valence_band_eV": null, "below_conduction_band_eV": null}, {"charges": "0/-2", "above_valence_band_eV": null, "below_conduction_band_eV": null}, {"charges": "-2/-3", "above_valence_band_eV": null, "below_conduction_band_eV": null}]}, "ground_state": {"method": "r²SCAN", "program": "our DFT code", "energy_above_hull_meV_per_atom": 0, "magnetic_order": "none"}, "notes_on_the_results": {"notes": ["VASP then ran HSE06 on seven of the defect's structures and on the perfect cell, with the atoms held. Those are the states that were stable in r²SCAN or might become so, with any other spin that lay lowest in PBEsol but that neither of the two could hold, and the hybrid hasn't tested any other charge. The valence-band top is the perfect cell's highest level, moved by r²SCAN's step from its k-point to the true top, and the gap of 8.3 eV is HSE06's by our DFT code.", "The study in r²SCAN has these doubts. At a charge of +1 the electron settles on La, whose empty 4f levels r²SCAN puts too low, so that charge's energy and levels aren't settled. The closed shell at a charge of −1 came out unstable beside a stable open one, from whose structure it wasn't started. So a lower form or spin of it may have been missed, and its energy and levels aren't settled. Whether a charge more negative than +1 is stable isn't known, since that turns on an energy that this method can't give. The hybrid ran only on its structures, so a level beside a charge of +1 and −1 isn't settled here either.", "As the Fermi level rises through the gap, the defect's charge seems to go from +3 to +2, then +1, then 0, then −2, then −3. (+3/+2) lies 6.18 eV above the valence-band top and 2.09 eV below the conduction-band bottom. (+2/+1) isn't settled, and came out 6.35 eV above the valence-band top and 1.92 eV below the conduction-band bottom. (+1/0) isn't settled, and came out 6.77 eV above the valence-band top and 1.50 eV below the conduction-band bottom. (0/−2) isn't settled, and came out 7.50 eV above the valence-band top and 0.78 eV below the conduction-band bottom. It takes more than one electron at once (negative U), and there the charge −1 lies 0.38 eV higher. (−2/−3) isn't settled, and came out 8.17 eV above the valence-band top and 0.11 eV below the conduction-band bottom.", "Counting from the valence-band top, the study from r²SCAN's energies, in the same gap, has (+3/+2) at 6.01 eV; (+2/+1) at 6.20 eV; (+1/0) at 6.39 eV; (0/−2) at 7.35 eV; (−2/−3) at 8.01 eV. Not all of that study's levels are settled.", "At a charge of +3, it has 7 F at 2.28 to 2.38 Å. At a charge of +2, with one unpaired electron and 64% of the atoms' spin on one La, it has 7 F at 2.38 to 2.49 Å, and one F atom has moved 0.9 Å away from it. At a charge of +1, with two unpaired electrons and 62% of the atoms' spin on one La, it has 7 F at 2.44 to 2.56 Å, and one F atom has moved 1.1 Å away from it. At a charge of 0, with one unpaired electron and 84% of the atoms' spin on three La, it has 8 F at 2.38 to 2.71 Å. At a charge of −2, with one unpaired electron and 78% of the atoms' spin on two La, it has 7 F at 2.54 to 2.99 Å and 1 La at 3.03 Å, and one F atom has moved 1.2 Å away from it.", "At a charge of −3 at least one starting structure didn't settle, or rearranged the whole cell, and is left out. Where La has a partly filled d or f shell, its levels are less sure, since its structures and spins come from semilocal functionals, and a hybrid too can misplace such a shell. Much of the conduction-band bottom lies on La, whose 4f levels r²SCAN misplaces, so the defect's levels are less sure than usual. That near the conduction-band bottom, and at so high a charge, (−2/−3) may not lie in the gap at all, given the error of the correction for the cell's size.", "HSE06 often makes so wide a gap too narrow, by a few tenths of an eV or, in the widest, by over 2 eV, so levels may lie further from one edge or both than is given, and one just inside the true gap may be missed."], "on_the_method": {"known_error": "This sort of defect wasn't checked systematically, but donors' levels deeper than 0.1 eV were 0.3 eV from measured ones on average, and anion vacancies' 0.5 eV."}}, "run_times": {"this_property": ["Our DFT code, r²SCAN single point (48 atoms, 12 k-points): 8 s on 16 vCPUs (AMD EPYC).", "Our DFT code, HSE06 single point with band energies (48 atoms, 8 k-points, bands at 1 k-point): 7.0 min on 32 vCPUs (Intel Xeon).", "Our DFT code, r²SCAN single point with band energies (48 atoms, 3×3×3 k-mesh, bands at 4 k-points): 21 s on 16 vCPUs (Intel Xeon).", "Our DFT code, r²SCAN DFPT Γ-point phonons, permittivity and Born charges with their ground state (48 atoms, 12 k-points, further k-points of its own for the field's response): 6.0 min on 16 vCPUs (Intel Xeon).", "pydefect, finite-size charge corrections, 28 runs: 2 to 3 s each on 4 vCPUs (AMD EPYC), summing to 67 s.", "Its runs, timed or not, include those on the perfect crystal, and the semilocal search for the defect's structures."]}}